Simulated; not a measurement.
{"formula": "La2RuIr3P4", "space_group": "P-4m2", "property": "Mössbauer parameters", "of": {"nucleus": "193Ir"}, "method": {"name": "r²SCAN", "program": "dft", "known_error": "These runs use's own PAW data, which differ from the ground state's."}, "notes": ["Spin–orbit coupling is left out, which can move the gradients at and beside Ir. In our tests it moved some heavy elements' by next to nothing, and Bi's in Bi₂Se₃ by over half."], "caution": "Some of these results are doubtful; see the notes after them.", "values": {"sites": {"Ir1": {"isomer_shift_mm_per_s": -0.75, "quadrupole_splitting_mm_per_s": -1.1, "Vzz_1e21_V_per_m2": -7.12, "asymmetry": 0, "Vzz_axis": "along c"}, "Ir2": {"isomer_shift_mm_per_s": 0.56, "quadrupole_splitting_mm_per_s": -0.1, "Vzz_1e21_V_per_m2": -0.63, "asymmetry": 0.56, "Vzz_axis": "at right angles to c"}}, "mean_isomer_shift_mm_per_s": 0.12}, "structure": {"cell": {"a": 4.215, "c": 9.563}, "sites": [["La", "2g", 0, 0.5, 0.2603], ["Ru", "1a", 0, 0, 0], ["Ir", "1b", 0.5, 0.5, 0], ["Ir", "2g", 0, 0.5, 0.6111], ["P", "1c", 0.5, 0.5, 0.5], ["P", "1d", 0, 0, 0.5], ["P", "2g", 0, 0.5, 0.8692]], "relaxed_in": "r²SCAN", "starting_structure": "a calculated one from the Alexandria database"}, "ground_state": {"method": "r²SCAN", "program": "dft", "energy_above_hull_meV_per_atom": 0, "magnetic_order": "none"}, "notes_on_the_results": {"notes": ["The parameters are for atoms at rest. Velocities are for the γ ray of 73 keV. The splitting has the sign of eQVzz, for the ground level's tabulated quadrupole moment Q of +751 mb (Stone, IAEA, INDC(NDS)-0833, 2021). A site's number counts its element's sites in the structure's order.", "At Ir2, a coarser mesh of k-points changes the quadrupole splitting by 0.01 mm/s.", "By Löwdin's projections in the DFT code, Ir1's d orbitals hold 8.04 electrons, and dxy + dx²−y² − (dxz + dyz)/2 − dz² is −0.21, with z along the axis of Vzz; Ir2's d orbitals hold 8.01 electrons, and dxy + dx²−y² − (dxz + dyz)/2 − dz² is +0.08, with z along the axis of Vzz. These counts move charge from anions to cations, so they compare only between sites with like neighbours, and to about 0.03 electron. A positive imbalance makes Vzz more positive, but uneven p orbitals, which aren't counted, often outweigh it.", "The isomer shift is against Ir metal, from the density at the nucleus by a straight line that is fitted to the measured shifts of 7 sites. So few sites make the known error itself unsure, and five of them are complex ions, which we calculated in salts of our own choice."]}, "run_times": {"this_property": ["r²SCAN single point with electric field gradients (10 atoms, 2,352 k-points): 86 s on 4 vCPUs (Intel Xeon).", "r²SCAN single point with electric field gradients on a coarser k-mesh as a check (10 atoms, 1,152 k-points): 62 s on 4 vCPUs (Intel Xeon).", "r²SCAN single point (10 atoms, 576 k-points): 35 s on 4 vCPUs (AMD EPYC).", "Together these used 12 vCPU-minutes."]}}